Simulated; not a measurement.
{"formula": "La6RhP2S3", "space_group": "C2/m", "property": "electric field gradients and quadrupole couplings", "method": {"name": "r²SCAN+rVV10", "program": "dft", "known_error": "In our tests on 74 crystals, 83 quadrupole couplings of various elements lay typically 10% from the measured ones, and within 25% four times in five, though small ones can be far off."}, "notes": ["The gradients are for atoms at rest. Vzz is the tensor's principal value of largest size. A coupling is the size of eQVzz/h, for the isotope's tabulated quadrupole moment Q (Stone, IAEA, INDC(NDS)-0833, 2021). A site's number counts its element's sites in the structure's order."], "caution": "Some of these results are doubtful; see the notes after them.", "structure": {"cell": {"a": 18.284, "b": 4.187, "c": 8.483, "beta": 103.28}, "sites": [["La", "4i", 0.1624, 0, 0.0858], ["La", "4i", 0.1685, 0, 0.5815], ["La", "4i", 0.4993, 0, 0.7543], ["Rh", "2a", 0, 0, 0], ["P", "4i", 0.3341, 0, 0.6651], ["S", "2c", 0, 0, 0.5], ["S", "4i", 0.3311, 0, 0.1658]], "relaxed_in": "r²SCAN+rVV10", "starting_structure": "a calculated one from the Alexandria database"}, "values": {"sites": {"La1": {"Vzz_1e21_V_per_m2": 5.84, "asymmetry": 0.1, "Vzz_axis": "along its bonds to Rh and S", "isotope": "139La", "quadrupole_coupling_size_MHz": 29.1, "highest_NQR_line_MHz": 6.22}, "La2": {"Vzz_1e21_V_per_m2": -0.66, "asymmetry": 0.85, "Vzz_axis": "at 30° to its shortest bond (to P)", "isotope": "139La", "quadrupole_coupling_size_MHz": 3.3, "highest_NQR_line_MHz": 0.653}, "La3": {"Vzz_1e21_V_per_m2": -3.28, "asymmetry": 0.66, "Vzz_axis": "along its bonds to P and S", "isotope": "139La", "quadrupole_coupling_size_MHz": 16.3, "highest_NQR_line_MHz": 3.34}, "Rh": {"Vzz_1e21_V_per_m2": 5.27, "asymmetry": 0.58}, "P": {"Vzz_1e21_V_per_m2": 0.75, "asymmetry": 0.51}, "S1": {"Vzz_1e21_V_per_m2": -0.85, "asymmetry": 0.38, "isotope": "33S", "quadrupole_coupling_size_MHz": 1.42, "highest_NQR_line_MHz": 0.729}, "S2": {"Vzz_1e21_V_per_m2": -0.66, "asymmetry": 0.59, "isotope": "33S", "quadrupole_coupling_size_MHz": 1.1, "highest_NQR_line_MHz": 0.581}}}, "ground_state": {"method": "r²SCAN+rVV10", "program": "dft", "energy_above_hull_meV_per_atom": 56, "magnetic_order": "none"}, "notes_on_the_results": {"notes": ["At La2, a coarser mesh of k-points changes the gradient by 11%.", "At Rh, P, S1 and S2, a coarser mesh of k-points may change the gradient by up to a quarter, or by 0.04 × 10²¹ V/m² where it is small.", "Where the asymmetry is near 1, Vzz's sign and axis say little."]}, "run_times": {"this_property": ["r²SCAN+rVV10 single point with electric field gradients, 2 runs (12 atoms): 21 s (288 k-points) and 32 s (648 k-points) on 16 vCPUs (AMD EPYC)."]}}